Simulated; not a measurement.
{"formula": "MoSe2", "space_group": "R3m", "property": "dielectric response", "method": {"name": "r²SCAN perturbation theory for the field, and r²SCAN+rVV10 finite displacements for the vibrations, at 0 K", "program": "dft", "known_error": "In our tests against measurements, in r²SCAN, electronic permittivities over 5, in transition metals' compounds, were typically 16% too high (12 crystals), and static ones under 20 in those compounds were 13% off (10, mostly measured at room temperature)."}, "notes": ["In our tests on crystals that have gaps under 1.5 eV and no Pb or Bi, the electronic permittivity was up to 40% off.", "The indices and the reflectance, at normal incidence, hold well below the gap and above the vibrations, and the polarisability is by Clausius and Mossotti's relation. A single permittivity is a mean over directions, and the single index and the reflectance follow from the mean electronic permittivity. The principal indices are listed lowest first, and the birefringence is their spread.", "Tensors have x along a and y in the plane of a and b, and a Born tensor is that of the atom at its site's listed position, with a row for each direction of the field. An element's sites are numbered in the structure's order.", "The listed frequencies are harmonic, at Γ and transverse, with each degenerate set given once. Stability away from Γ wasn't calculated.", "The static permittivity is for a cell that keeps its shape, so it leaves out any part from a piezoelectric strain."], "caution": "The crystal's structure or ground state is in some doubt; see the notes after the results.", "structure": {"cell": {"a": 3.308, "c": 19.604}, "sites": [["Mo", "3a", 0, 0, 0], ["Se", "3a", 0, 0, 0.2489], ["Se", "3a", 0, 0, 0.4178]], "relaxed_in": "r²SCAN+rVV10", "starting_structure": "a calculated one from the Open Quantum Materials Database"}, "values": {"static_permittivity": 13.3, "electronic_permittivity": 13.0, "ionic_permittivity": 0.3, "refractive_index": 3.61, "principal_refractive_indices": [2.621, 4.008, 4.008], "birefringence": 1.388, "reflectance_below_the_gap": 0.32, "electronic_polarisability_Å3_per_formula_unit": 11.8, "static_permittivity_tensor": [[16.5, 0, 0], [0, 16.5, 0], [0, 0, 6.94]], "electronic_permittivity_tensor": [[16.1, 0, 0], [0, 16.1, 0], [0, 0, 6.87]], "born_charges_e": [{"site": "Mo", "mean": -1.33, "tensor": [[-1.6, 0, 0], [0, -1.6, 0], [0, 0, -0.8]]}, {"site": "Se1", "mean": 0.69, "tensor": [[0.81, 0, 0], [0, 0.81, 0], [0, 0, 0.44]]}, {"site": "Se2", "mean": 0.64, "tensor": [[0.79, 0, 0], [0, 0.79, 0], [0, 0, 0.36]]}], "infrared_active_frequencies_cm-1": [170, 248, 287, 352], "permittivity_that_each_adds": [0.0, 0.0, 0.27, 0.02], "other_optical_frequencies_cm-1": [], "highest_polar_longitudinal_frequency_cm-1": 354}, "measured": ["Measured on MoSe2 (2H, P63/mmc): electronic permittivity 17.1 (in the basal plane, infrared reflectivity).", "Measured on MoSe2 (2H, P63/mmc): highest zone-centre phonon 353 cm⁻¹ (few layers, film, 2 layers, 300 K, confocal Raman).", "Measured on MoSe2 (monolayer, P63/mmc): highest zone-centre phonon 355.1 cm⁻¹ (monolayer, 4 K, near-resonant Raman).", "Measured on MoSe2 (P63/mmc): refractive index 4.22.", "Measured on MoSe2 (2H, P63/mmc): refractive index 4.93 (at 590 nm, Kramers-Kronig reflectivity).", "Measured on MoSe2 (layered, uniaxial, P63/mmc): size of the birefringence 1.44 (at 1550 nm, optically negative, spectroscopic ellipsometry).", "Measured on MoSe2 (2H, P63/mmc): static permittivity 17.8 (in the basal plane, infrared reflectivity).", "Measured on MoSe2 (P63/mmc): static permittivity 20 (in the basal plane)."], "ground_state": {"method": "r²SCAN+rVV10", "program": "dft", "energy_above_hull_meV_per_atom": 0, "magnetic_order": "none"}, "notes_on_the_results": {"notes": ["Of the 0.30 that the ions add to the mean permittivity, 0.27 comes from the vibration at 287 cm⁻¹ (kinetic energy 62% Mo and 38% Se). The polar vibrations' mean frequency, weighted by what each adds and taken over inverse squares, is 290 cm⁻¹.", "The lowest optical vibration's kinetic energy is 100% Se, and the highest one's 62% Mo and 38% Se.", "The remaining notes are on the crystal's structure and ground state.", "At its size, the gap in r²SCAN+rVV10 is typically 20 to 40% too narrow, by our tests, and can be under half the real one."]}, "run_times": {"this_property": ["r²SCAN+rVV10 finite-difference Γ-point phonons with their ground state (3 atoms, 256 k-points): 60 s on 4 vCPUs (AMD EPYC).", "r²SCAN DFPT permittivity and Born charges with their ground state (3 atoms, 256 k-points, 256-point k-mesh for the field's response in a reduced basis): 84 s on 4 vCPUs (AMD EPYC).", "Together these used 9.6 vCPU-minutes."]}}